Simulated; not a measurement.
{"formula": "C6H20N4Si", "space_group": "P-1", "property": "relaxed structure and formation energy", "method": {"name": "r²SCAN+rVV10", "program": "dft", "known_error": "On molecular and organic crystals with hydrogen in our tests, none with a Hubbard U, it put 14 formation energies 0.1 eV per atom below their measured enthalpies, and made volumes 5% too small, on average. Its competing phases and elements may have used any of our builds. Put on one zero, their energies agreed within 0.13 meV per atom in nine of ten, but about one magnetic run in fifty ended in another state."}, "notes": ["The hull is built from a list of measured and predicted phases of these elements, in the same method. Most of those were relaxed by a learned potential and then loosely by DFT, which in a few left the potential's cell as it was.", "The formation energy leaves out zero-point energy, which matters with so much hydrogen, and in our tests those of compounds rich in N–H bonds lay 0.06 to 0.19 eV per atom below their measured enthalpies.", "The cohesive energy is relative to free atoms, and not to free molecules.", "An organic compound can lie far above the hull and still keep, since its bonds change only over high barriers.", "The groups are judged by their atoms' distances, and leave out bonds to metals.", "A label such as N1 counts that element's sites, in the structure's order.", "Our list of phases has no other structure of this formula, so none was compared.", "In a crystal of molecules, the gap in r²SCAN+rVV10 was typically 35 to 45% narrower than by G₀W₀ in our tests."], "values": {"formation_energy_eV_per_atom": -0.152, "energy_above_hull_meV_per_atom": 201, "cohesive_energy_eV_per_atom": 3.93, "band_gap_eV": 4.1, "gap_is_direct": false, "least_direct_gap_eV": 4.23, "density_g_per_cm3": 1.13, "volume_Å3_per_atom": 8.32, "magnetic_order": "none", "covalent_groups_of_non_metals_per_formula_unit": {"C6H20N4Si": 1}, "dimensions_of_bonding": 0, "is_polar": false, "nearest_neighbours_Å": {"N–H": 1.02, "H–C": 1.09, "N–N": 1.42, "N–Si": 1.72}, "neighbours": {"N1 and N2": "1 H at 1.02 Å, 1 N at 1.42 Å and 1 Si at 1.72 Å (N–N–Si 120 to 122°)", "N3 and N4": "1 N at 1.42 Å and 2 C at 1.45 to 1.46 Å", "H1, H2, H3, H5, H6, H7, H8, H10, H11, H12, H13, H14, H15, H16, H17, H18, H19 and H20": "1 C at 1.09 to 1.10 Å", "H4 and H9": "1 N at 1.02 Å, facing 1 N at 2.27 to 2.33 Å (N–H···N 169 to 172°)", "Si": "2 N at 1.72 Å and 2 C at 1.86 Å [SiN₂C₂ tetrahedron, angles 103 to 118°]", "C1 and C3": "3 H at 1.09 Å and 1 Si at 1.86 Å", "C2, C4, C5 and C6": "3 H at 1.09 to 1.10 Å and 1 N at 1.45 to 1.46 Å"}, "lowest_mixture_of_other_formulas": [{"formula": "CH4", "space_group": "I-43m", "share_of_atoms": 0.484, "formation_energy_eV_per_atom": -0.258, "structure_is_from": "the Materials Project"}, {"formula": "NH3", "space_group": "P2_13", "share_of_atoms": 0.323, "formation_energy_eV_per_atom": -0.365, "structure_is_from": "the Materials Project"}, {"formula": "Si2N3H", "space_group": "Cmc2_1", "share_of_atoms": 0.097, "formation_energy_eV_per_atom": -1.14, "structure_is_from": "Alexandria"}, {"formula": "C", "share_of_atoms": 0.097}], "energy_above_that_mixture_meV_per_atom": 201}, "measured": ["Measured at 153 K: a = 8.239 Å, b = 8.702 Å, c = 8.730 Å, α = 117.44°, β = 97.65° and γ = 92.13° (Gronde et al., Dalton Transactions, 2009; COD 7001651). The relaxed volume is 5.7% smaller. In the measured cell, the relaxed fractional coordinates put every atom but H within 0.11 Å of its measured place, and every H within 0.38 Å. A measured place of H is often rough, above all where it was found with X-rays, which hardly see H and put it too near the atom that it is bonded to.", "Measured: volume 8.82 Å³/atom (153 K, diffraction)."], "structure": {"cell": {"a": 8.133, "b": 8.433, "c": 8.528, "alpha": 116.74, "beta": 98.01, "gamma": 89.83}, "sites": [["N", "2i", 0.1118, 0.2788, 0.1651], ["N", "2i", 0.1953, 0.7367, 0.0731], ["N", "2i", 0.2247, 0.9164, 0.2067], ["N", "2i", 0.2336, 0.4021, 0.1705], ["H", "2i", 0.0071, 0.9179, 0.3107], ["H", "2i", 0.0756, 0.4059, 0.586], ["H", "2i", 0.0726, 0.3683, 0.7735], ["H", "2i", 0.1587, 0.1724, 0.179], ["H", "2i", 0.1412, 0.8126, 0.6559], ["H", "2i", 0.1636, 0.0855, 0.4562], ["H", "2i", 0.1668, 0.9805, 0.8778], ["H", "2i", 0.1843, 0.8611, 0.4186], ["H", "2i", 0.2063, 0.6442, 0.12], ["H", "2i", 0.2632, 0.4274, 0.7292], ["H", "2i", 0.2461, 0.56, 0.4444], ["H", "2i", 0.2738, 0.2458, 0.9089], ["H", "2i", 0.3272, 0.8356, 0.8018], ["H", "2i", 0.3956, 0.3968, 0.3854], ["H", "2i", 0.4081, 0.2084, 0.0707], ["H", "2i", 0.4251, 0.0982, 0.3667], ["H", "2i", 0.4392, 0.4054, 0.0484], ["H", "2i", 0.4208, 0.5896, 0.3534], ["H", "2i", 0.4611, 0.8737, 0.3198], ["H", "2i", 0.4617, 0.9435, 0.1516], ["Si", "2i", 0.0977, 0.6899, 0.8626], ["C", "2i", 0.1306, 0.4506, 0.7248], ["C", "2i", 0.1405, 0.9464, 0.3562], ["C", "2i", 0.1924, 0.8435, 0.7926], ["C", "2i", 0.3291, 0.492, 0.3483], ["C", "2i", 0.3444, 0.3106, 0.0425], ["C", "2i", 0.4028, 0.9598, 0.2644]], "relaxed_in": "r²SCAN+rVV10", "before_relaxation": {"source": "a measured one from the Crystallography Open Database", "space_group": "P-1", "cell": {"a": 8.239, "b": 8.702, "c": 8.73, "alpha": 117.44, "beta": 97.65, "gamma": 92.13}, "sites": [["N", "2i", 0.1095, 0.2858, 0.1667], ["N", "2i", 0.1867, 0.7428, 0.0712], ["N", "2i", 0.2184, 0.9196, 0.2029], ["N", "2i", 0.2317, 0.4068, 0.1678], ["H", "2i", 0.0161, 0.9156, 0.3059], ["H", "2i", 0.073, 0.4192, 0.6086], ["H", "2i", 0.0785, 0.3891, 0.7767], ["H", "2i", 0.14, 0.199, 0.177], ["H", "2i", 0.1464, 0.8052, 0.6752], ["H", "2i", 0.1542, 0.073, 0.435], ["H", "2i", 0.1731, 0.9586, 0.8729], ["H", "2i", 0.1772, 0.8792, 0.4031], ["H", "2i", 0.202, 0.678, 0.105], ["H", "2i", 0.2448, 0.4495, 0.7338], ["H", "2i", 0.2628, 0.5603, 0.4272], ["H", "2i", 0.2656, 0.2546, 0.922], ["H", "2i", 0.312, 0.8304, 0.8071], ["H", "2i", 0.3851, 0.4123, 0.369], ["H", "2i", 0.3893, 0.2316, 0.0659], ["H", "2i", 0.4159, 0.0864, 0.3545], ["H", "2i", 0.4173, 0.4001, 0.0393], ["H", "2i", 0.4172, 0.5798, 0.3416], ["H", "2i", 0.4372, 0.8884, 0.3078], ["H", "2i", 0.4478, 0.9516, 0.1636], ["Si", "2i", 0.0948, 0.6911, 0.8641], ["C", "2i", 0.1265, 0.46, 0.73], ["C", "2i", 0.1347, 0.9492, 0.3485], ["C", "2i", 0.1931, 0.8386, 0.797], ["C", "2i", 0.3324, 0.4971, 0.3404], ["C", "2i", 0.3343, 0.3159, 0.0383], ["C", "2i", 0.3939, 0.9652, 0.2619]]}}, "notes_on_the_results": {"notes": ["DFT reaches this structure both by itself and after a learned potential has taken the relaxation's first steps. No distortion of lower symmetry was looked for, except any that an order of spins or orbitals brings, so the crystal may be unstable against one.", "Its volume ends 6% smaller than in the measured structure from which it began. The calculation leaves out thermal and zero-point expansion.", "The strongest bonds, judged by their lengths, form separate H₂₀SiC₆N₄ groups, and the shortest contact between those is H–H at 2.17 Å. Between atoms other than H it is N–N at 3.28 Å.", "The formation energy is relative to N₂ molecules, H₂ molecules, diamond Si and graphite.", "The relaxed crystal is itself among the listed phases, and the Materials Project or the COD lists a sample in its space group.", "No moments survive from a start with parallel spins.", "The band gap is indirect, from the zone-boundary point k = (0.5, 0, 0) to Γ. The least direct gap lies at Γ. Here k is in the reciprocal axes of the conventional cell."]}, "run_times": {"relaxation_and_ground_state": ["The learned potential PET-MAD, first guess at the structure, which DFT may not use (62 atoms): 48 s on 4 vCPUs (AMD EPYC).", "r²SCAN+rVV10 single point, 2 runs (62 atoms, 3×3×3 k-mesh, spin-polarised): 11 to 15 s each on 16 vCPUs (AMD EPYC).", "r²SCAN+rVV10 relaxation, 4 runs (62 atoms): from 16 s (18 k-points, 9 steps) to 26 s (3×3×3 k-mesh, 12 steps) on 16 vCPUs (AMD EPYC), summing to 82 s.", "r²SCAN+rVV10 single point with band energies, 2 runs (62 atoms, 3×3×3 k-mesh): 15 s (bands at 52 k-points) and 18 s (bands at 107 k-points) on 16 vCPUs (AMD EPYC).", "Together these used 41 vCPU-minutes."]}}